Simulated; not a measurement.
{"formula": "C12H18O2S", "space_group": "P-1", "property": "electric field gradients and quadrupole couplings", "method": {"name": "r²SCAN+rVV10", "program": "dft", "known_error": "In our tests on 74 crystals, 83 quadrupole couplings of various elements lay typically 10% from the measured ones, and within 25% four times in five, though small ones can be far off."}, "notes": ["The gradients are for atoms at rest. Vzz is the tensor's principal value of largest size. A coupling is the size of eQVzz/h, for the isotope's tabulated quadrupole moment Q (Stone, IAEA, INDC(NDS)-0833, 2021). A site's number counts its element's sites in the structure's order.", "Our tests had no ²H. Where water or a CH₃, NH₃ or NH₄ group turns, a measured coupling is an average, and can be far smaller.", "The remaining notes are on the crystal's structure and ground state.", "In a crystal of molecules, the gap in r²SCAN+rVV10 was typically 35 to 45% narrower than by G₀W₀ in our tests."], "caution": "Some of these results are doubtful; see the notes after them.", "values": {"sites": {"C1": {"Vzz_1e21_V_per_m2": 2.82, "asymmetry": 0.36}, "C2": {"Vzz_1e21_V_per_m2": 0.78, "asymmetry": 0.83}, "C3": {"Vzz_1e21_V_per_m2": 3.31, "asymmetry": 0.2}, "C4": {"Vzz_1e21_V_per_m2": 3.92, "asymmetry": 0.21}, "C5": {"Vzz_1e21_V_per_m2": 0.59, "asymmetry": 0.98}, "C6": {"Vzz_1e21_V_per_m2": 2.28, "asymmetry": 0.58}, "C7": {"Vzz_1e21_V_per_m2": -0.46, "asymmetry": 0.69}, "C8": {"Vzz_1e21_V_per_m2": 2.21, "asymmetry": 0.23}, "C9": {"Vzz_1e21_V_per_m2": 2.36, "asymmetry": 0.61}, "C10": {"Vzz_1e21_V_per_m2": -0.39, "asymmetry": 0.55}, "C11": {"Vzz_1e21_V_per_m2": 0.88, "asymmetry": 0.79}, "C12": {"Vzz_1e21_V_per_m2": 2.53, "asymmetry": 0.26}, "H1": {"Vzz_1e21_V_per_m2": 2.74, "asymmetry": 0.02, "isotope": "2H", "quadrupole_coupling_size_MHz": 0.189, "highest_NQR_line_MHz": 0.143}, "H2": {"Vzz_1e21_V_per_m2": 2.59, "asymmetry": 0.06, "isotope": "2H", "quadrupole_coupling_size_MHz": 0.179, "highest_NQR_line_MHz": 0.137}, "H3": {"Vzz_1e21_V_per_m2": 2.62, "asymmetry": 0.07, "isotope": "2H", "quadrupole_coupling_size_MHz": 0.181, "highest_NQR_line_MHz": 0.139}, "H4": {"Vzz_1e21_V_per_m2": 2.75, "asymmetry": 0.03, "isotope": "2H", "quadrupole_coupling_size_MHz": 0.19, "highest_NQR_line_MHz": 0.144}, "H5": {"Vzz_1e21_V_per_m2": 2.76, "asymmetry": 0.07, "isotope": "2H", "quadrupole_coupling_size_MHz": 0.19, "highest_NQR_line_MHz": 0.146}, "H6": {"Vzz_1e21_V_per_m2": 3.53, "asymmetry": 0.16, "isotope": "2H", "quadrupole_coupling_size_MHz": 0.244, "highest_NQR_line_MHz": 0.193}, "H7": {"Vzz_1e21_V_per_m2": 2.66, "asymmetry": 0.01, "isotope": "2H", "quadrupole_coupling_size_MHz": 0.184, "highest_NQR_line_MHz": 0.139}, "H8": {"Vzz_1e21_V_per_m2": 2.74, "asymmetry": 0.01, "isotope": "2H", "quadrupole_coupling_size_MHz": 0.19, "highest_NQR_line_MHz": 0.143}, "H9": {"Vzz_1e21_V_per_m2": 2.71, "asymmetry": 0.02, "isotope": "2H", "quadrupole_coupling_size_MHz": 0.187, "highest_NQR_line_MHz": 0.142}, "H10": {"Vzz_1e21_V_per_m2": 2.65, "asymmetry": 0.03, "isotope": "2H", "quadrupole_coupling_size_MHz": 0.183, "highest_NQR_line_MHz": 0.138}, "H11": {"Vzz_1e21_V_per_m2": 2.86, "asymmetry": 0.04, "isotope": "2H", "quadrupole_coupling_size_MHz": 0.197, "highest_NQR_line_MHz": 0.15}, "H12": {"Vzz_1e21_V_per_m2": 2.69, "asymmetry": 0.04, "isotope": "2H", "quadrupole_coupling_size_MHz": 0.186, "highest_NQR_line_MHz": 0.142}, "H13": {"Vzz_1e21_V_per_m2": 2.72, "asymmetry": 0.02, "isotope": "2H", "quadrupole_coupling_size_MHz": 0.188, "highest_NQR_line_MHz": 0.142}, "H14": {"Vzz_1e21_V_per_m2": 2.67, "asymmetry": 0.03, "isotope": "2H", "quadrupole_coupling_size_MHz": 0.184, "highest_NQR_line_MHz": 0.14}, "H15": {"Vzz_1e21_V_per_m2": 2.85, "asymmetry": 0.05, "isotope": "2H", "quadrupole_coupling_size_MHz": 0.197, "highest_NQR_line_MHz": 0.15}, "H16": {"Vzz_1e21_V_per_m2": 2.74, "asymmetry": 0.03, "isotope": "2H", "quadrupole_coupling_size_MHz": 0.19, "highest_NQR_line_MHz": 0.144}, "H17": {"Vzz_1e21_V_per_m2": 2.7, "asymmetry": 0.03, "isotope": "2H", "quadrupole_coupling_size_MHz": 0.187, "highest_NQR_line_MHz": 0.142}, "H18": {"Vzz_1e21_V_per_m2": 2.76, "asymmetry": 0.02, "isotope": "2H", "quadrupole_coupling_size_MHz": 0.191, "highest_NQR_line_MHz": 0.144}, "O1": {"Vzz_1e21_V_per_m2": -19.2, "asymmetry": 0.79, "Vzz_axis": "at 89° to its shortest bond (to C)", "isotope": "17O", "quadrupole_coupling_size_MHz": 11.9, "highest_NQR_line_MHz": 3.25}, "O2": {"Vzz_1e21_V_per_m2": -16.0, "asymmetry": 1.0, "isotope": "17O", "quadrupole_coupling_size_MHz": 9.88, "highest_NQR_line_MHz": 2.62}, "S": {"Vzz_1e21_V_per_m2": -25.5, "asymmetry": 0.59, "isotope": "33S", "quadrupole_coupling_size_MHz": 42.9, "highest_NQR_line_MHz": 22.6}}}, "structure": {"cell": {"a": 6.488, "b": 8.085, "c": 10.794, "alpha": 97.88, "beta": 94.51, "gamma": 104.16}, "sites": [["C", "2i", -0.0023, 0.1656, 0.1914], ["C", "2i", 0.0232, 0.3508, 0.1664], ["C", "2i", 0.0433, 0.8555, 0.6713], ["C", "2i", 0.0623, 0.7357, 0.4688], ["C", "2i", 0.1806, 0.3302, 0.5661], ["C", "2i", 0.1934, 0.1746, 0.3589], ["C", "2i", 0.2066, 0.4122, 0.0897], ["C", "2i", 0.2239, 0.1256, 0.2232], ["C", "2i", 0.3038, 0.2698, 0.4644], ["C", "2i", 0.4172, 0.4073, 0.1606], ["C", "2i", 0.4211, 0.2214, 0.1703], ["C", "2i", 0.4318, 0.8712, 0.2551], ["H", "2i", 0.0511, 0.4373, 0.2568], ["H", "2i", 0.1191, 0.867, 0.4477], ["H", "2i", 0.1338, 0.9888, 0.6688], ["H", "2i", 0.1302, 0.6426, 0.8796], ["H", "2i", 0.1437, 0.6523, 0.4145], ["H", "2i", 0.1507, 0.9169, 0.9803], ["H", "2i", 0.1812, 0.3303, -0.0029], ["H", "2i", 0.2104, 0.5433, 0.0729], ["H", "2i", 0.2204, 0.2878, 0.6552], ["H", "2i", 0.227, 0.4719, 0.5861], ["H", "2i", 0.4143, 0.7351, 0.2604], ["H", "2i", 0.4289, 0.1534, 0.0765], ["H", "2i", 0.4363, 0.4815, 0.2556], ["H", "2i", 0.4403, 0.0841, 0.8015], ["H", "2i", 0.4777, 0.3144, 0.4759], ["H", "2i", 0.4681, 0.9447, 0.3506], ["H", "2i", 0.4358, 0.7807, 0.77], ["H", "2i", 0.4461, 0.5323, 0.8855], ["O", "2i", 0.1302, 0.7366, 0.5988], ["O", "2i", 0.1499, 0.9574, 0.8987], ["S", "2i", 0.1782, 0.8892, 0.1849]], "relaxed_in": "r²SCAN+rVV10", "starting_structure": "a measured one from the Crystallography Open Database"}, "ground_state": {"method": "r²SCAN+rVV10", "program": "dft", "energy_above_hull_meV_per_atom": 170, "magnetic_order": "none"}, "notes_on_the_results": {"notes": ["By Löwdin's projections, O1's p orbital along the axis of Vzz holds 1.89 electrons, and the two across it 1.43 each on average; O2's p orbital along the axis of Vzz holds 1.90 electrons, and the two across it 1.50 each on average. These counts move charge from anions to cations, so they compare only between sites with like neighbours, and to about 0.03 electron. In our tests such counts followed large changes of a gradient, but not always those of about 10%.", "Where the asymmetry is near 1, Vzz's sign and axis say little.", "The remaining notes are on the crystal's structure and ground state.", "Its volume ends 7% smaller than in the measured structure from which it began. The calculation leaves out thermal and zero-point expansion."]}, "run_times": {"this_property": ["r²SCAN+rVV10 single point with electric field gradients (66 atoms, 72 k-points): 19 s on 16 vCPUs (AMD EPYC).", "r²SCAN+rVV10 single point (66 atoms, 72 k-points): 35 s on 16 vCPUs (AMD EPYC).", "Together these used 14 vCPU-minutes."]}}